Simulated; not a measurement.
{"formula": "TiTaC2", "space_group": "P4/mmm", "property": "dilute substitutional solute", "of": {"solute": "Si"}, "method": {"name": "r²SCAN supercell, relaxed in a fixed cell and corrected for its strain", "program": "dft", "known_error": "In pure non-magnetic metals, plain r²SCAN missed 22 measured heats of solution by 0.13 eV on average and up to 0.5, 32 changes of volume by 0.6 Å³ and up to 3.8, with transition metals' the worst, and 18 bindings with a vacancy by 0.07 eV and up to 0.2, and all three heats at saturation were 0.3 to 0.7 eV too high; no compound was checked."}, "notes": ["One atom of Si took the place of one of Ta or Ti or C in a supercell of 68 atoms that repeats every 9.3 Å, and the atoms were relaxed in the fixed cell. Each of four unlike sites was calculated.", "No site between the atoms was calculated. Each relaxation kept its starting symmetry, so a lower form with less would have been missed. Zero-point motion and the entropy of vibrations are left out.", "An element's sites are numbered in the order in which the structure lists them.", "The values leave out spin–orbit coupling."], "values": {"replaces": "Ta", "heat_of_solution_from_its_element_eV": 2.5, "chemical_potential_of_the_replaced_atom_for_that_heat_from_its_element_eV": -1.51, "heat_of_solution_at_saturation_eV": 3.1, "change_of_volume_Å3_per_solute_atom": -4.9}, "structure": {"cell": {"a": 3.115, "c": 4.391}, "sites": [["Ti", "1a", 0, 0, 0], ["Ta", "1d", 0.5, 0.5, 0.5], ["C", "1b", 0, 0, 0.5], ["C", "1c", 0.5, 0.5, 0]], "relaxed_in": "r²SCAN", "starting_structure": "an ordered model of a disordered alloy, made by putting other elements into a structure from the Materials Project or the Crystallography Open Database and relaxing it with the learned potential PET-OMat"}, "ground_state": {"method": "r²SCAN", "program": "dft", "energy_above_hull_meV_per_atom": 0, "magnetic_order": "none"}, "notes_on_the_results": {"notes": ["Its heat of solution on Ta is 2.50 eV, counted from Si (space group Fd-3m). That is for the growth of the host that favours the solute most, with a chemical potential, counted from the element at 0 K, of −1.51 eV for Ta, in equilibrium with elemental C and solid Ti₃Ta₂C₅ from our own calculations. It would be 2.53 eV on Ti, 2.77 eV on C2 and 3.46 eV on C1, in the growth that favours each. So those differences aren't site preferences. In a growth in which the host is poorest in Ta, the Si prefers the site of Ta to that of Ti by 0.06 eV. In a growth in which the host is poorest in Ti, the Si prefers the site of Ta to that of Ti by 0.00 eV. In a growth in which the host is poorest in C, the Si prefers the site of C2 to that of Ta by 0.55 eV. At saturation the heat on Ta is 3.10 eV, with chemical potentials, counted from the elements at 0 K, of −0.60 eV for Si and −1.51 eV for Ta, in equilibrium with solid Ti₃Ta₂C₅ from our own calculations and solid SiC from the Materials Project. That heat depends on how stable solid Ti₃Ta₂C₅ really is, for which only a predicted structure was used. The higher that is, the less dissolves.", "Relaxing moves the nearest atoms: 6 C by 0.09 Å inwards on average. By the cell's stress and the host's bulk modulus, each atom of Si would shrink the crystal by 4.9 Å³, or 46% of a mean atom's volume. For the fixed cell's strain, 0.02 eV has been taken off its energy there. No moment was put on the solute."]}, "run_times": {"this_property": ["Choice of a supercell: 3 s on 16 vCPUs (AMD EPYC).", "r²SCAN single point, 11 runs: from 12 s (4 atoms, 3,570 k-points) to 2.8 min (68 atoms, 210 k-points) on 16 vCPUs (AMD EPYC), summing to 14 min.", "r²SCAN relaxation in a fixed cell, 8 runs (68 atoms, 3×3×3 k-mesh): from 28 s to 48 s (both of those: 4 steps) on 16 vCPUs (AMD EPYC), summing to 5.0 min.", "Together these used 5.1 vCPU-hours.", "Its runs, timed or not, include those on the perfect crystal, but not any shared ones behind its elements' energies and its competing phases."]}}